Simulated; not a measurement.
{"formula": "CrCo5Ir6", "space_group": "Immm", "property": "magnetocrystalline anisotropy and orbital moments", "method": {"name": "r²SCAN with spin–orbit coupling, in the projected form, by second variation, summed by tetrahedra", "program": "dft", "known_error": "On 20 ferromagnetic metals in our tests, given their measured structures and orders, it had the measured easy direction for 16 and the anisotropy constant within a factor of two for 10, but another order can reverse its sign. r²SCAN has no unique form for spins that can tilt. On 60 random magnets with small cells, in the DFT code but with smearing, older PAW data and coarser k-meshes, the spin–orbit part in its multicollinear form, which we trust less, differed from the projected form's by a median of 21%, and had the other sign for 6. In the projected form, second variation came within 10% of self-consistent runs for 56 of the 58 of those that had both."}, "notes": ["The anisotropy field is 2K/M, the magnetic hardness is √(K/μ₀M²), and the bound on the energy product is for a coercivity as large as that field.", "With so heavy an element, second variation can be a third off a self-consistent result.", "The anisotropy is for 0 K, and includes the dipolar energy. We haven't tested the orbital moments against measurements.", "The remaining notes are on the crystal's structure and ground state.", "r²SCAN puts the magnetic metals Cr, Fe and Co too low in energy beside many of their compounds, so one that has been made can seem unstable, most of all where that element is among its competing phases.", "r²SCAN can give a metal moments that are too large, or that the real one lacks, and can choose the wrong order."], "values": {"anisotropy_constant_MJ_per_m3": 11.6, "anisotropy_energy_meV_per_magnetic_atom": 1.9, "easy_axis": "b", "hard_axis": "a", "direction_is_clear_of_the_k_point_error": true, "anisotropy_field_T": 36, "magnetic_hardness_parameter": 4.67, "bound_on_the_energy_product_kJ_per_m3": 133, "spin_magnetisation_T": 0.82, "orbital_moments_μB": {"spins along b": {"Cr": 0.024, "Co1": 0.083, "Co2": 0.083, "Co3": 0.082, "Ir1": 0.084, "Ir2": 0.085}, "spins along c": {"Cr": 0.058, "Co1": 0.092, "Co2": 0.09, "Co3": 0.095, "Ir1": 0.113, "Ir2": 0.096}}}, "structure": {"cell": {"a": 3.8, "b": 7.192, "c": 11.326}, "sites": [["Cr", "2a", 0, 0, 0], ["Co", "2d", 0.5, 0, 0.5], ["Co", "4i", 0, 0, 0.3327], ["Co", "4j", 0.5, 0, 0.1679], ["Ir", "4h", 0, 0.2483, 0.5], ["Ir", "8l", 0, 0.2499, 0.1671]], "relaxed_in": "r²SCAN", "starting_structure": "a calculated one from the Alexandria database"}, "ground_state": {"method": "r²SCAN", "program": "dft", "energy_above_hull_meV_per_atom": 103, "magnetic_order": "ferrimagnetic"}, "notes_on_the_results": {"notes": ["In the calculated order, spins are parallel out to 2.66 Å, and opposed in all of the Co3–Cr pairs at 2.69 Å and in all of the Co1–Cr pairs at 3.60 Å. An element's sites are numbered as they come in the structure. The real crystal's pattern can be another.", "Spin–orbit coupling is added to the collinear state by second variation. In r²SCAN the spin moments within atomic spheres are Cr −2.50, Co1 2.14, Co2 1.98, Co3 2.10, Ir1 0.62, Ir2 0.62 μB. The magnetic atoms are taken to be those of Cr, Co1, Co2 and Co3.", "The easiest direction is b. Spins along c cost 1.87 meV per magnetic atom more, and along a, the hardest, 1.94. The barrier between the first two is K = 11.62 MJ/m³, to within about 0.38 from the k-points and how they are summed.", "In meV per magnetic atom, the energy along c less that along b is made of +1.90 from spin–orbit coupling in second variation with smearing, −0.03 from removing the smearing and +0.00 from the dipolar fields between the atoms (without a sample's shape). Half the change in each element's spin–orbit energy is Cr +0.01, Co −0.82, Ir +2.48. That splits what two elements cause together equally between them, and would add up to the first part if second order were exact.", "Orbital moments are means over a site's atoms, projected on orthogonalised (Löwdin) atomic orbitals, in second variation, and positive where parallel to the atom's spin.", "The dipolar part is summed over the spin density of the run without spin–orbit coupling. It leaves out each atom's field on itself, taking an atom to be all the points that lie nearest to it.", "In its projected form, r²SCAN sees the spin density only along the direction that is being tested, so a tilt of the spins away from that direction has no exchange field.", "The finest k-mesh has 2,880 points. The directions' energies are summed on it by tetrahedra, which have no smearing but converge more slowly with the k-mesh. The density, the spin and orbital moments and the elements' shares have a Gaussian smearing of 0.1 eV. The PAW data and the cutoff, of 627 eV, are the defaults of the DFT code."]}, "run_times": {"this_property": ["r²SCAN single point (12 atoms, 360 k-points, spin-polarised): 81 s on 8 vCPUs (Intel Xeon).", "NumPy and SciPy, dipolar sum over the spin density: 8 s on 8 vCPUs (Intel Xeon).", "r²SCAN single point with force-theorem magnetic anisotropy, continued from the converged state (12 atoms, 360 k-points, 2,880-point k-mesh for the non-self-consistent bands, spin-polarised): 12 min on 8 vCPUs (Intel Xeon).", "Together these used 1.8 vCPU-hours."]}}